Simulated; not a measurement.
{"formula": "Y2NiAlSi", "space_group": "Imm2", "property": "electric field gradients and quadrupole couplings", "method": {"name": "r²SCAN", "program": "our DFT code", "known_error": "In our tests on 74 crystals, none a known magnet or with a U, 83 quadrupole couplings lay typically 10% from the measured ones, but small ones can be far off, and in four salts with nearly degenerate d orbitals Fe's Mössbauer splittings were mostly 1.6 to 3 times too large."}, "notes": ["The gradients are for atoms at rest. Vzz is the tensor's principal value of largest size. A coupling is the size of eQVzz/h, for the isotope's tabulated quadrupole moment Q (Stone, IAEA, INDC(NDS)-0833, 2021).", "The gradient at Ni is less sure than the known error says. In our repeats of gradients over 0.3 × 10²¹ V/m² that passed our other checks, our DFT code's and VASP's sizes differed by over a quarter at 17 of 48 sites of Ni and 12 of 44 of Ir, against 4% of all others.", "The gradients are those of the magnetic state, whose order, uneven filling of the orbitals or slight distortion can give a site a gradient or an asymmetry that the structure's symmetry forbids. Where it makes a site's atoms differ, the largest is given. An NQR line leaves out the hyperfine field of that order, which would split it."], "caution": "Some of these results are doubtful; see the notes after them.", "structure": {"cell": {"a": 4.026, "b": 8.747, "c": 5.599}, "sites": [["Y", "4d", 0, 0.2938, 0], ["Ni", "2a", 0, 0, 0.2923], ["Al", "2b", 0, 0.5, 0.5126], ["Si", "2a", 0, 0, 0.7177]], "relaxed_in": "r²SCAN", "starting_structure": "a calculated one from the Open Quantum Materials Database"}, "values": {"sites": {"Y": {"Vzz_1e21_V_per_m2": 2.08, "asymmetry": 0.63}, "Ni": {"Vzz_1e21_V_per_m2": 2.37, "asymmetry": 0.43, "isotope": "61Ni", "quadrupole_coupling_size_MHz": 9.26, "highest_NQR_line_MHz": 4.78}, "Al": {"Vzz_1e21_V_per_m2": -0.38, "asymmetry": 0.61, "Vzz_axis": "along b", "isotope": "27Al", "quadrupole_coupling_size_MHz": 1.35, "highest_NQR_line_MHz": 0.381}, "Si": {"Vzz_1e21_V_per_m2": -3.05, "asymmetry": 0.5}}}, "ground_state": {"method": "r²SCAN", "program": "our DFT code", "energy_above_hull_meV_per_atom": 110, "magnetic_order": "ferromagnetic", "kind_of_order_is_decided_in_this_method": false}, "notes_on_the_results": {"notes": ["By Löwdin's projections, Al's p orbital along the axis of Vzz holds 0.97 electrons, and the two across it 0.78 each on average. These counts move charge from anions to cations, so they compare only between sites with like neighbours, and to about 0.03 electron. In our tests an imbalance of under 0.2 electron followed the gradient poorly.", "At Y, Ni and Si, a coarser mesh of k-points may change the gradient by up to a quarter, or by 0.04 × 10²¹ V/m² where it is small.", "The remaining notes are on the crystal's structure and ground state.", "The magnetic order is undecided, since a rougher run with opposed spins, which are slight within the atomic spheres, ended near or below parallel spins and wasn't followed up. DFT often gives a metal weak moments that the real one lacks, so this one's may not be real."]}, "run_times": {"this_property": ["Our DFT code, r²SCAN single point with electric field gradients, 2 runs (5 atoms, spin-polarised): 45 s (1,944 k-points) and 90 s (4,000 k-points) on 16 vCPUs (AMD EPYC).", "Our DFT code, r²SCAN single point (5 atoms, 864 k-points, spin-polarised): 1.9 min on 4 vCPUs (AMD EPYC).", "Together these used 44 vCPU-minutes."]}}